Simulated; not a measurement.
{"stack_from_the_bottom_up": "W(110) | Si-terminated CoSi2(111)", "subject": "The electrical resistance and the adhesion of a clean, sharp join of two conductors, as at the floor of a via in a chip's wiring.", "series": ["Sharp joins with W(110) (what changes is the other conductor, and with it the match of the lattices)", "Sharp joins with Si-terminated CoSi2(111) (what changes is the other conductor, and with it the match of the lattices)"], "method": {"structure": "Plane-wave PAW r²SCAN in our DFT code, at 0 K, with a smooth cutoff centred on 510 eV and no spin–orbit coupling. The slab has 144 atoms and 85 Å², with vacuum beyond it and a dipole correction. Its crystals share one plane lattice, at which each bulk was relaxed along the normal. Each lead's outer planes keep that bulk's spacing, and the upper ones move as one block. The rest was relaxed with 10 k-points in the plane and 0.2 eV of Gaussian smearing, without spin.", "search": "The learned potentials PET-MAD-XS and PET-MAD proposed forms, in 360 relaxations and short anneals. Those varied each crystal's translation and twin, and the number of each lead's atoms at its face (by whole formula units), which come from or go to its bulk. 2 of 2 independent searches ended within 0.01 J/m² of PET-MAD's lowest. r²SCAN relaxed 4 forms, and the lowest that kept both leads' crystals whole is given. The faces, their terminations and orientation, and the repeat were chosen, and not searched. The interfaces were kept sharp, so mixing and reaction weren't tried.", "resistance": "Landauer transmission at zero bias between two semi-infinite perfect crystals, from plane-wave PAW DFT in our DFT code, in r²SCAN, PBEsol, LAK (the meta-GGA of Lebeda, Aschebrock and Kümmel) and PBEsol+SOC (with spin–orbit coupling), all on one structure. The junction's potential comes from a slab of 267 atoms, with about 15 Å or more of each crystal, k-points that span 38 Å or more, a Gaussian smearing of 0.1 eV and no search for lower electronic states. Each crystal's potential comes from a bulk run of its own. The plane waves fade out smoothly around 510 eV in r²SCAN, 390 eV in PBEsol, 570 eV in LAK and 390 eV in PBEsol+SOC. The conductance per area, G, is averaged over the electrons' energies at 300 K, with the atoms at rest, and is summed over 66 inequivalent k-points in r²SCAN, on a fixed mesh of 16×8. With G₁ and G₂ the perfect crystals' ballistic conductances, the specific resistance is 1/G − (1/G₁ + 1/G₂)/2, a formula that takes the arriving electrons' directions to be randomised. 1 fΩ m² is 10⁻¹⁵ Ω m².", "adhesion": "The work of adhesion parts two materials. A bare lead is left with a perfect, pure face, for which any atoms come from or go to its bulk. Each half keeps the stack's plane lattice, and was shaken and relaxed by r²SCAN, with no search for reconstructions. The energies are single points with 22 k-points and 0.15 eV of smearing, extrapolated to none, each with a search for lower electronic states, which tries other magnetic orders in r²SCAN only. PBEsol and RPBE use r²SCAN's structures, scaled evenly to their own mean volume of the two leads."}, "checks_and_errors": {"resistance": "This method missed its lab check. On sharp joins of 27 pairs of elemental metals, the main method differed from the resistances measured in cold, mostly sputtered multilayers by a factor of 1.8 on average, with 16 too high, and several off by over threefold. A magnet counted by a quarter of the sum of its two spins' resistances. Without the 4 pairs that mix most in those samples the mean factor was 1.6. Where two pairs' measurements differ by over 75%, it ordered them rightly 83% of the time. Through a layer of h-BN it was many orders of magnitude under the one measurement, whose transferred sheet may not have been in clean contact. We found no usable measurement for a conducting liner, a residue or a compound's join. As a second code, SIESTA with TBtrans repeated 88 of our smaller junctions in PBEsol, on the same structures and by the same formula. Of those, 53 had a liner or residue, and 81 were drawn at random. It gave no result on 2 more. It hadn't finished 2 more. Our DFT code's whole resistance differed from SIESTA's by a median 1.9%, and by at most 17%.", "adhesion": "Works of adhesion missed our lab check, on 12 similar pairs, nearly all with Cu. Clean cells at 0 K differed from the measurements, most of which were made hot, by 99% of their size on average (10 too high).", "our_tests_of_these_stacks": "In 12 stacks, longer leads with refined k-points moved the resistance by under 4%, but by 9% through graphene. In eight, denser k-points moved the work by under 1%. Relaxing 4 Å more of each lead moved the work by up to 3%, and the resistance by up to 4% in six joins and by 5, 9 and 21% through three crystalline films. In 12 joins drawn at random, a search of twice the effort from another seed found a form over 0.01 J/m² lower once, by 0.02 J/m². Another orientation can change both values far more. ", "limits": "A real join is often rough, mixed or contaminated. A small repeat has no widely spaced misfit dislocations, and fixes the crystals' orientation and strain."}, "layers_in_r²SCAN": {"lower W": {"crystal": "bcc", "surface_cells": 12, "principal_strains_in_the_plane_percent": [1.4, -1.1], "strain_along_the_normal_percent": 0.0}, "upper CoSi2": {"crystal": "fluorite", "surface_cells": 7, "principal_strains_in_the_plane_percent": [1.1, -1.3], "strain_along_the_normal_percent": 0.1, "least_angle_between_its_closest_rows_and_those_of_the_crystal_below_deg": 24}, "atoms_added_to_the_lower_and_the_upper_lead's_perfect_face": [0, 0]}, "resistance": {"by_method": {"r²SCAN": {"specific_resistance_fOhm_m2": 2.31, "conductance_per_fOhm_m2": 0.2823, "perfect_crystal's_ballistic_conductance_per_fOhm_m2": {"lower W": 0.802, "upper CoSi2": 0.821}, "percent_of_channels_reflected": {"lower W": 64.8, "upper CoSi2": 65.6}, "percent_that_must_reflect_for_want_of_a_channel_at_the_same_wavevector_of_this_cell": {"lower W": 26.0, "upper CoSi2": 27.0}, "change_in_the_resistance_on_every_other_k_point_percent": -1.7}, "PBEsol": {"specific_resistance_fOhm_m2": 2.13, "conductance_per_fOhm_m2": 0.3027, "perfect_crystal's_ballistic_conductance_per_fOhm_m2": {"lower W": 0.882, "upper CoSi2": 0.83}, "percent_of_channels_reflected": {"lower W": 65.7, "upper CoSi2": 63.5}, "percent_that_must_reflect_for_want_of_a_channel_at_the_same_wavevector_of_this_cell": {"lower W": 27.0, "upper CoSi2": 23.0}, "change_in_the_resistance_on_every_other_k_point_percent": -1.3}, "LAK": {"specific_resistance_fOhm_m2": 2.52, "conductance_per_fOhm_m2": 0.2593, "perfect_crystal's_ballistic_conductance_per_fOhm_m2": {"lower W": 0.693, "upper CoSi2": 0.813}, "percent_of_channels_reflected": {"lower W": 62.6, "upper CoSi2": 68.1}, "percent_that_must_reflect_for_want_of_a_channel_at_the_same_wavevector_of_this_cell": {"lower W": 19.0, "upper CoSi2": 31.0}, "change_in_the_resistance_on_every_other_k_point_percent": -1.0}, "PBEsol+SOC": {"specific_resistance_fOhm_m2": 2.32, "conductance_per_fOhm_m2": 0.2789, "perfect_crystal's_ballistic_conductance_per_fOhm_m2": {"lower W": 0.752, "upper CoSi2": 0.83}, "percent_of_channels_reflected": {"lower W": 62.9, "upper CoSi2": 66.4}, "percent_that_must_reflect_for_want_of_a_channel_at_the_same_wavevector_of_this_cell": {"lower W": 22.0, "upper CoSi2": 29.0}, "change_in_the_resistance_on_every_other_k_point_percent": -2.3}}, "range_across_methods_as_percent_of_their_mean": 16.6, "what_it_adds_to_a_via_of_10_by_10_nm_in_r²SCAN_ohm": 23.1, "specific_resistance_if_the_join_scattered_every_electron_at_random_from_r²SCAN's_leads_fOhm_m2": 1.23}, "adhesion": {"lower W | upper CoSi2": {"work_of_adhesion_J_m2": {"r²SCAN": 3.89, "PBEsol": 4.07, "RPBE": 3.3}, "work_functions_of_the_parted_faces_in_r²SCAN_eV": {"lower half": 4.85, "upper half": 5.17}}}, "other_low_forms": [{"r²SCAN_energy_over_the_given_form_J_m2": 0.005, "r²SCAN_specific_resistance_fOhm_m2": 2.25}], "with_copper_for_comparison": {"Cu(111) | W(110)": {"specific_resistance_fOhm_m2": {"r²SCAN": 3.02, "PBEsol": 2.52, "LAK": 4.1, "PBEsol+SOC": 2.96}, "work_of_adhesion_J_m2": {"r²SCAN": 3.84, "PBEsol": 4.06, "RPBE": 3.1}}, "Cu(111) | Si-terminated CoSi2(111)": {"specific_resistance_fOhm_m2": {"r²SCAN": 1.72, "PBEsol": 1.65, "LAK": 1.78}, "work_of_adhesion_J_m2": {"r²SCAN": 2.65, "PBEsol": 2.8, "RPBE": 1.95}}}, "bonds_and_charges_in_r²SCAN": {"lower W | upper CoSi2": {"spacing_of_the_two_first_layers_A": 2.07, "their_ranges_of_heights_A": [0.19, 0.21], "pairs_of_the_two_materials": {"W-Si": {"shortest_A": 2.39, "within_3.07_A": {"per_nm2": 19.9, "mean_A": 2.61}}, "W-Co": {"shortest_A": 2.73, "within_3.3_A": {"per_nm2": 18.7, "mean_A": 2.98}}}, "atoms_at_the_interface": {"lower W": {"W": {"atoms": 12, "mean_bader_charge_e": 0.11}}, "upper CoSi2": {"Si": {"atoms": 7, "mean_bader_charge_e": 0.26}}}}, "the leads' deeper relaxed planes": {"lower W": {"W": {"atoms": 24, "mean_bader_charge_e": 0.02}}, "upper CoSi2": {"Si": {"atoms": 21, "mean_bader_charge_e": 0.55}, "Co": {"atoms": 7, "mean_bader_charge_e": -1.13}}}, "net_bader_charge_e_per_nm2": {"lower W": 2.0, "upper CoSi2": -2.0}}, "structure": {"about": "The relaxed slab. Its first 24 atoms and its next 42 are perfect crystal, which the lower and the upper lead continue.", "cell_A": [[6.4241, 0.0, 0.0], [-3.212, 13.3001, 0.0], [0.0, 0.0, 36.0]], "atoms_A": [["W", 0.0, 0.0, 8.74], ["W", 1.606, 2.217, 8.74], ["W", 3.212, 4.433, 8.74], ["W", -1.606, 6.65, 8.74], ["W", 0.0, 8.867, 8.74], ["W", 1.606, 11.083, 8.74], ["W", -1.606, 11.083, 8.74], ["W", 3.212, 0.0, 8.74], ["W", 4.818, 2.217, 8.74], ["W", 0.0, 4.433, 8.74], ["W", 1.606, 6.65, 8.74], ["W", 3.212, 8.867, 8.74], ["W", 1.606, 0.0, 6.5], ["W", 3.212, 2.217, 6.5], ["W", 4.818, 4.433, 6.5], ["W", 0.0, 6.65, 6.5], ["W", 1.606, 8.867, 6.5], ["W", 3.212, 11.083, 6.5], ["W", 0.0, 11.083, 6.5], ["W", 4.818, 0.0, 6.5], ["W", 0.0, 2.217, 6.5], ["W", 1.606, 4.433, 6.5], ["W", 3.212, 6.65, 6.5], ["W", -1.606, 8.867, 6.5], ["Si", 2.491, 12.353, 23.54], ["Si", -0.721, 10.453, 23.54], ["Si", 2.491, 8.553, 23.54], ["Si", -0.721, 6.653, 23.54], ["Si", 2.491, 4.753, 23.54], ["Si", 5.703, 2.853, 23.54], ["Si", 2.491, 0.953, 23.54], ["Co", 0.332, 0.953, 24.311], ["Co", 0.332, 12.353, 24.311], ["Co", 3.544, 10.453, 24.311], ["Co", 0.332, 8.553, 24.311], ["Co", 3.544, 6.653, 24.311], ["Co", 0.332, 4.753, 24.311], ["Co", 3.544, 2.853, 24.311], ["Si", -1.827, 12.353, 25.082], ["Si", 1.385, 10.453, 25.082], ["Si", -1.827, 8.553, 25.082], ["Si", 1.385, 6.653, 25.082], ["Si", 4.597, 4.753, 25.082], ["Si", 1.385, 2.853, 25.082], ["Si", 4.597, 0.953, 25.082], ["Si", 0.325, 12.353, 26.613], ["Si", 3.537, 10.453, 26.613], ["Si", 0.325, 8.553, 26.613], ["Si", 3.537, 6.653, 26.613], ["Si", 0.325, 4.753, 26.613], ["Si", 3.537, 2.853, 26.613], ["Si", 0.325, 0.953, 26.613], ["Co", 4.59, 0.953, 27.384], ["Co", -1.834, 12.353, 27.384], ["Co", 1.378, 10.453, 27.384], ["Co", -1.834, 8.553, 27.384], ["Co", 1.378, 6.653, 27.384], ["Co", 4.59, 4.753, 27.384], ["Co", 1.378, 2.853, 27.384], ["Si", 2.431, 12.353, 28.155], ["Si", -0.781, 10.453, 28.155], ["Si", 2.431, 8.553, 28.155], ["Si", -0.781, 6.653, 28.155], ["Si", 2.431, 4.753, 28.155], ["Si", 5.643, 2.853, 28.155], ["Si", 2.431, 0.953, 28.155], ["W", -1.555, 13.274, 15.463], ["W", 3.212, 2.19, 15.44], ["W", 4.801, 4.49, 15.512], ["W", 0.048, 6.652, 15.428], ["W", 1.663, 8.865, 15.442], ["W", 3.215, 11.114, 15.438], ["W", 0.029, 11.014, 15.438], ["W", 4.869, 0.026, 15.466], ["W", 0.029, 2.289, 15.438], ["W", 1.662, 4.438, 15.441], ["W", 3.155, 6.652, 15.321], ["W", -1.622, 8.811, 15.512], ["W", 3.226, -0.006, 13.235], ["W", 4.821, 2.225, 13.224], ["W", -0.001, 4.437, 13.228], ["W", 1.574, 6.65, 13.19], ["W", 3.211, 8.882, 13.205], ["W", -1.604, 11.075, 13.222], ["W", 1.595, 11.088, 13.228], ["W", 0.013, 0.009, 13.234], ["W", 1.596, 2.213, 13.227], ["W", 3.211, 4.42, 13.205], ["W", -1.597, 6.65, 13.193], ["W", 0.0, 8.864, 13.228], ["W", 4.822, -0.001, 10.989], ["W", 0.002, 2.215, 10.992], ["W", 1.61, 4.429, 10.984], ["W", 3.217, 6.65, 10.983], ["W", -1.605, 8.871, 10.976], ["W", 0.002, 11.086, 10.992], ["W", 3.218, 11.091, 10.99], ["W", 1.61, 0.001, 10.989], ["W", 3.218, 2.21, 10.99], ["W", 4.819, 4.429, 10.976], ["W", -0.001, 6.65, 10.978], ["W", 1.61, 8.872, 10.985], ["Si", 0.261, 12.467, 17.475], ["Si", 3.693, 10.21, 17.599], ["Si", 0.197, 8.576, 17.421], ["Si", 3.789, 6.655, 17.631], ["Si", 0.197, 4.73, 17.421], ["Si", 3.691, 3.096, 17.599], ["Si", 0.264, 0.839, 17.475], ["Co", 4.544, 1.015, 18.077], ["Co", -1.881, 12.292, 18.079], ["Co", 1.432, 10.479, 17.871], ["Co", -1.717, 8.511, 18.421], ["Co", 1.496, 6.654, 17.738], ["Co", 4.706, 4.796, 18.419], ["Co", 1.431, 2.83, 17.871], ["Si", 2.414, 12.358, 18.938], ["Si", -0.675, 10.482, 18.987], ["Si", 2.458, 8.514, 18.905], ["Si", -0.564, 6.653, 19.012], ["Si", 2.458, 4.795, 18.905], ["Si", -0.676, 2.826, 18.986], ["Si", 2.414, 0.951, 18.937], ["Si", -1.792, 12.346, 20.443], ["Si", 1.451, 10.449, 20.386], ["Si", -1.743, 8.555, 20.619], ["Si", 1.476, 6.655, 20.429], ["Si", 4.68, 4.758, 20.618], ["Si", 1.45, 2.861, 20.386], ["Si", 4.631, 0.963, 20.443], ["Co", 2.469, 0.965, 21.194], ["Co", 2.469, 12.345, 21.194], ["Co", -0.675, 10.491, 21.242], ["Co", 2.475, 8.553, 21.184], ["Co", -0.642, 6.656, 21.279], ["Co", 2.474, 4.758, 21.185], ["Co", -0.677, 2.82, 21.24], ["Si", 0.332, 12.394, 22.015], ["Si", 3.55, 10.46, 21.998], ["Si", 0.359, 8.588, 22.041], ["Si", 3.562, 6.655, 22.014], ["Si", 0.357, 4.722, 22.041], ["Si", 3.548, 2.851, 21.999], ["Si", 0.332, 0.918, 22.015]]}, "run_times": ["r²SCAN relaxation of a bulk crystal, in our DFT code, 2 runs (1 to 3 atoms): 4 to 5 s each on 8 vCPUs (AMD EPYC).", "r²SCAN relaxation of the bulk crystals on their common plane lattice, in our DFT code (3 atoms): 39 s on 16 vCPUs (AMD EPYC).", "search for the stack's forms with the learned potentials PET-MAD-XS and PET-MAD, 2 runs (144 atoms): 750 to 844 s each on 16 vCPUs (AMD EPYC, Intel Xeon).", "r²SCAN relaxation of the stack, in our DFT code, 4 runs (144 atoms): 23 to 36 s each on one H200.", "r²SCAN single point, in our DFT code, 4 runs (60 to 144 atoms): 37 to 90 s each on one H200.", "r²SCAN relaxation of one of the parted halves, in our DFT code, 2 runs (60 to 84 atoms): 9 s each on one H200.", "PBEsol relaxation of a bulk crystal, in our DFT code (1 atoms): 8 s on 16 vCPUs (AMD EPYC).", "PBEsol relaxation of a bulk crystal, in our DFT code (3 atoms): 8 s on 8 vCPUs (AMD EPYC).", "PBEsol single point, in our DFT code, 3 runs (60 to 144 atoms): 24 to 48 s each on one H200.", "RPBE relaxation of a bulk crystal, in our DFT code (1 atoms): 7 s on 16 vCPUs (AMD EPYC).", "RPBE relaxation of a bulk crystal, in our DFT code (3 atoms): 11 s on 8 vCPUs (AMD EPYC).", "RPBE single point, in our DFT code, 3 runs (60 to 144 atoms): 20 to 44 s each on one H200.", "r²SCAN transmission in our DFT code (267 atoms): 124 s on one H200.", "PBEsol transmission in our DFT code (267 atoms): 94 s on one H200.", "LAK transmission in our DFT code (267 atoms): 154 s on one H200.", "PBEsol+SOC transmission in our DFT code (267 atoms): 519 s on one H200.", "r²SCAN transmission in our DFT code (267 atoms): 139 s on one H100."]}